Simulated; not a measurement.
{"formula": "AlWO4", "space_group": "C2/m", "property": "point defect", "of": {"defect": "Al vacancy"}, "method": {"name": "r²SCAN supercell at one k-point, searched from several starting structures in PBEsol, corrected for its size, and set against HSE06's band edges", "program": "VASP 6.6.1, with our DFT code for the band edges and the permittivity, and pydefect 0.10.1 for the correction", "known_error": "This sort of defect wasn't checked systematically, but donors' levels deeper than 0.1 eV were 0.4 eV from measured ones on average, and anion vacancies' 0.6 eV; formation energies were 0.5 eV off for Schottky and Frenkel pairs, nearly all in halides, and a like calculation of neutral oxygen vacancies was 0.8 eV off."}, "notes": ["Charges from +3 to −1 were calculated, in a supercell of 96 atoms whose images lie 10.8 Å apart. There, at one mean-value k-point, away from Γ, VASP relaxed 15 defect structures with PBEsol, and then, with r²SCAN, the best at each charge that the defect held. A relaxation stops, often at its first step in the second functional, once it is predicted to gain under 4 meV more in the first or 8 meV in the second, and that gain is counted. One that runs out of steps may have up to 50 meV left. The size correction (after Kumagai and Oba) uses a static permittivity of 9 to 31 by axis.", "The band edges are HSE06's, by our DFT code, 2.3 eV apart. Aligned by the mean electrostatic potential, HSE06's valence-band top lies 0.64 eV below r²SCAN's, and its conduction-band bottom 0.28 eV above r²SCAN's, whose gap is 1.41 eV with the supercell's settings. These values leave out spin–orbit coupling, which narrows the ground state's gap by 0.02 eV. Unless it is said below, a deep level stays put while those edges move, so its depth changes by that edge's shift.", "The remaining notes are on the crystal's structure and ground state.", "The gap in r²SCAN is typically 20 to 30% too narrow, by our tests."], "structure": {"cell": {"a": 9.112, "b": 5.72, "c": 4.56, "beta": 92.32}, "sites": [["Al", "4i", 0.2395, 0, 0.511], ["W", "4g", 0, 0.2721, 0], ["O", "4i", 0.0978, 0, 0.8001], ["O", "4i", 0.3851, 0, 0.2226], ["O", "8j", 0.1503, 0.2539, 0.3021]], "relaxed_in": "r²SCAN", "starting_structure": "a measured one from the Crystallography Open Database"}, "values": {"stable_charges": null, "transition_levels": null, "formation_energy_with_fermi_level_at_valence_band_top_eV": null, "formation_energy_with_fermi_level_in_mid_gap_eV": null}, "ground_state": {"method": "r²SCAN", "program": "our DFT code", "energy_above_hull_meV_per_atom": 0, "magnetic_order": "none"}, "notes_on_the_results": {"notes": ["At a charge of +3, but for the move of the valence-band top to HSE06's, holes are bound hardly more deeply than in the perfect crystal, if at all, and may lie on the host. So that charge isn't counted. At a charge of +1, but for the move of the valence-band top to HSE06's, holes are bound hardly more deeply than in the perfect crystal, if at all, and may lie on the host. So that charge isn't counted. At a charge of −1, but for the move of the conduction-band bottom to HSE06's, electrons are bound hardly more deeply than in the perfect crystal, if at all, and may lie on the host. So that charge isn't counted. Each charge that seems stable turns on an energy that this method can't give, so none of the numbers below is settled.", "As the Fermi level rises through the gap, the defect's charge goes from +3 to +1, then −1. (+3/+1) lies 1.33 eV above the valence-band top and 1.01 eV below the conduction-band bottom. It takes more than one electron at once (negative U), and there the charge +2 lies 0.19 eV higher. (+1/−1) isn't settled: at a charge of 0, its electron might trap itself in so polar a crystal, and no distortion that would trap it was calculated. Whatever that state's energy, the charges +1 and −1 cross 1.60 eV above the valence-band top and 0.74 eV below the conduction-band bottom, so the donor level is at least that deep. The charge of −1 may not be stable at all, since the state at a charge of 0 may lie lower.", "At a charge of +1, its 6 nearest O (at first 1.88 to 1.91 Å away) move about 0.2 Å outwards. At a charge of +3, its 6 nearest O (at first 1.88 to 1.91 Å away) move by up to 0.2 Å outwards. At a charge of −1, its 6 nearest O (at first 1.88 to 1.91 Å away) move by up to 0.2 Å outwards.", "Formation energy: 2.83 eV with the Fermi level in mid-gap (−0.68 eV at the valence-band top and 2.85 eV at the conduction-band bottom), under the conditions of growth that favour the defect most, with a chemical potential, counted from the element at 0 K, of −4.19 eV for Al, in equilibrium with solid Al₂O₃ from the Materials Project and solid W₁₇O₄₇ from the Materials Project. Under the conditions that favour it least, it costs 0.70 eV more. Where the energy is below zero, the defect would form until it had moved the Fermi level.", "At a charge of +2 the defect can capture an electron from the conduction-band bottom, which frees 1.20 eV. Its luminescence isn't settled, since with the atoms held the charge of +1 didn't stay on the defect, so these numbers are only for information. The atoms then move, by 1.8 amu^½ Å in mass-weighted distance, and give 0.78 eV to phonons, so the emission peaks at 0.42 eV. Of that relaxation, 0.24 eV is the correction for the cell's size, mostly for the ions' polarisation beyond it. The motion and its forces are only those within the cell. By the forces that set off that motion, the phonons' mean energy is 64 meV, and so the Huang–Rhys factor is 12. That makes the band 0.52 eV wide at half its height in the cold, and 0.57 eV at 300 K. The two states' parabolas cross 0.06 eV up, which is the classical barrier to capture without light. Any error in HSE06's gap passes into these energies. This capture is at the level (+2/+1), 1.14 eV above the valence-band top and 1.20 eV below the conduction-band bottom. That isn't among the levels above, since the state at a charge of +2 misses being stable by 0.19 eV where it comes nearest. In that state, with one unpaired electron and 74% of the atoms' spin on four W, its 6 nearest O (at first 1.88 to 1.91 Å away) move about 0.2 Å outwards.", "These further numbers aren't settled. A state at a charge of 0 isn't counted, since a carrier might trap itself more deeply. If it is counted, then by r²SCAN's own states, at +3, +2, +1, 0 and −1, the metastable (+1/0) lies 0.69 eV below the conduction-band bottom."]}, "run_times": {"this_property": ["Our DFT code, r²SCAN single point (12 atoms, 80 k-points): 4 s on 4 vCPUs (AMD EPYC).", "Our DFT code, HSE06 single point with band energies (12 atoms, 126 k-points, bands at 4 k-points): 43 s on 16 vCPUs (AMD EPYC).", "Our DFT code, r²SCAN single point with band energies (12 atoms, 189 k-points, bands at 4 k-points): 7 s on 4 vCPUs (AMD EPYC).", "Our DFT code, r²SCAN DFPT Γ-point phonons, permittivity and Born charges with their ground state (12 atoms, 192 k-points, 256-point k-mesh for the field's response in a reduced basis): 5.9 min on 16 vCPUs (AMD EPYC).", "pydefect, finite-size charge corrections, 18 runs: 2 to 3 s each on 4 vCPUs, summing to 40 s.", "Its runs, timed or not, include those on the perfect crystal, and any on an element, but not those behind its hull of competing phases."]}}